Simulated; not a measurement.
{"series": "Core levels of the products of the adsorption of the hydrides of C, N, O and F on bare amorphous HfO₂", "what_changes": "the element", "about": "These values are gathered from the members' own records, and the series may have further members that aren't given here. A pair of members is compared in the methods that have both. The methods disagree on it if two put it in opposite orders, each by more than any stated margin, and it's otherwise too close to tell if one is within that margin. Signs are counted likewise. A percentage is null where the mean size is within the margin. Agreement between methods doesn't show that they're right.", "quantities": [{"quantity": "shift of the named atom's line from the free molecule's, in eV", "methods_and_checks": ["Plane-wave PAW DFT in VASP 6.6.1, as the difference of total energies with and without a core hole, corrected on a surface for the hole's periodic images. Each functional takes the same structure, which r²SCAN+rVV10 in our DFT code relaxed, mostly from a learned potential's proposal. Each element's binding energies are tied to one measured line, so the functionals' agreement on their size shows little, and it's their changes between members that test them. The runs have a frozen core, and on our test molecules r²SCAN's 2p shifts of Al, Si, P and S were on average 6 to 7% larger than all-electron PySCF's, by up to 0.6 eV, and some metals' were off by as large a share or more. A small shift whose initial- and final-state parts nearly cancel can be off by a larger one. A member with unlike atoms of an element gives the sort that its note names. Unless the quantity names an element, that atom can be of another element from one member to the next, as the one that binds comes first. Outside metals each face has its own zero, its vacuum level, so a change of binding energy between faces includes that of their potentials, and spectra wouldn't show it as it stands. Members can differ in their site and coverage, and their own records have the known errors."], "members": [{"member": "H2O", "note": "1s of O in OH, bonded to H, and to Hf of the surface; counted from free H2O's O bonded to 2 H; its sort is unchecked against measurements", "r²SCAN": -3.14, "HSE06": -3.17, "PBEsol": -3.08}, {"member": "HF", "note": "1s of F, bonded to Hf of the surface; counted from free HF's F bonded to H; its sort is unchecked against measurements", "r²SCAN": -4.68, "HSE06": -4.73, "PBEsol": -4.64}], "agreement": {"margin": 0.1, "all methods": {"on_each_member's_sign": {"agree": 2, "disagree": 0}, "on_each_pair's_order": {"agree": 1, "disagree": 0}}, "HSE06 against r²SCAN": {"on_each_member's_sign": {"agree": 2, "disagree": 0}, "on_each_pair's_order": {"agree": 1, "disagree": 0}, "mean_difference": -0.04, "mean_absolute_difference_as_percent_of_the_mean_size": 1.0, "mean_absolute_difference_in_changes_between_members_as_percent_of_their_mean_size": 1.3}, "PBEsol against r²SCAN": {"on_each_member's_sign": {"agree": 2, "disagree": 0}, "on_each_pair's_order": {"agree": 1, "disagree": 0}, "mean_difference": 0.05, "mean_absolute_difference_as_percent_of_the_mean_size": 1.3, "mean_absolute_difference_in_changes_between_members_as_percent_of_their_mean_size": 1.3}}}, {"quantity": "shift from the substrate's own line, of a surface atom that the species has changed, in eV", "methods_and_checks": ["Plane-wave PAW DFT in VASP 6.6.1, as the difference of total energies with and without a core hole, corrected on a surface for the hole's periodic images. Each functional takes the same structure, which r²SCAN+rVV10 in our DFT code relaxed, mostly from a learned potential's proposal. Each element's binding energies are tied to one measured line, so the functionals' agreement on their size shows little, and it's their changes between members that test them. The runs have a frozen core, and on our test molecules r²SCAN's 2p shifts of Al, Si, P and S were on average 6 to 7% larger than all-electron PySCF's, by up to 0.6 eV, and some metals' were off by as large a share or more. A small shift whose initial- and final-state parts nearly cancel can be off by a larger one. A member with unlike atoms of an element gives the sort that its note names. Unless the quantity names an element, that atom can be of another element from one member to the next, as the one that binds comes first. Outside metals each face has its own zero, its vacuum level, so a change of binding energy between faces includes that of their potentials, and spectra wouldn't show it as it stands. Members can differ in their site and coverage, and their own records have the known errors."], "members": [{"member": "H2O", "note": "4f7/2 of surface Hf bonded to 5 O, and to O of the species; its sort is unchecked against measurements", "r²SCAN": -0.1, "HSE06": -0.12, "PBEsol": -0.1}, {"member": "HF", "note": "4f7/2 of surface Hf bonded to 5 O, and to F of the species; its sort is unchecked against measurements", "r²SCAN": 0.32, "HSE06": 0.34, "PBEsol": 0.31}], "agreement": {"margin": 0.1, "all methods": {"on_each_member's_sign": {"agree": 1, "disagree": 0, "too_close_to_tell": 1}, "on_each_pair's_order": {"agree": 1, "disagree": 0}}, "HSE06 against r²SCAN": {"on_each_member's_sign": {"agree": 1, "disagree": 0, "too_close_to_tell": 1}, "on_each_pair's_order": {"agree": 1, "disagree": 0}, "mean_difference": 0.0, "mean_absolute_difference_as_percent_of_the_mean_size": 9.5, "mean_absolute_difference_in_changes_between_members_as_percent_of_their_mean_size": 9.5}, "PBEsol against r²SCAN": {"on_each_member's_sign": {"agree": 1, "disagree": 0, "too_close_to_tell": 1}, "on_each_pair's_order": {"agree": 1, "disagree": 0}, "mean_difference": -0.005, "mean_absolute_difference_as_percent_of_the_mean_size": 2.4, "mean_absolute_difference_in_changes_between_members_as_percent_of_their_mean_size": 2.4}}}]}